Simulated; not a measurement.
{"formula": "CaRh2Si2", "space_group": "I4/mmm", "property": "phonon-limited electrical resistivity", "method": {"name": "An attempt at harmonic phonons and their coupling to the electrons by linear response in r²SCAN, without spin–orbit coupling, and then at the Boltzmann equation, whose result our own script scales to the converged plasma energy", "program": "dft"}, "notes": ["The DFT code relaxed the crystal again in r²SCAN, where its volume is the same. Linear response gave its harmonic phonons and their coupling to the electrons, on a mesh that stands for a supercell 12 Å wide. The electrons' smearing of 0.4 eV, with which the phonons were calculated, can hide a weak charge-density wave. For the sums over the Fermi surface, the phonons and their coupling were interpolated onto a much denser mesh."], "caution": "Some of these results are doubtful; see the notes after them.", "values": {"resistivity_300K_microohm_cm": null}, "structure": {"cell": {"a": 4.072, "c": 10.013}, "sites": [["Ca", "2a", 0, 0, 0], ["Rh", "4d", 0, 0.5, 0.25], ["Si", "4e", 0, 0, 0.3726]], "relaxed_in": "r²SCAN", "starting_structure": "a calculated one from the Materials Project"}, "ground_state": {"method": "r²SCAN", "program": "dft", "energy_above_hull_meV_per_atom": 0, "magnetic_order": "none"}, "notes_on_the_results": {"notes": ["No value is given. Its Fermi surface has features that are too fine for the mesh. There were 2 runs, in which the phonons' mesh, the k-points and the Fermi surface's mesh stood for supercells of the following widths. At 12, 35 and 115 Å, the Fermi surface wasn't well resolved, and λ was 0.21. At 12, 35 and 161 Å, the Fermi surface wasn't well resolved, and λ was 0.20. No larger mesh was tried, by our limits on a calculation's memory and time.", "The run's numbers follow all the same. They may be far off.", "By the Boltzmann equation, phonons give a perfect crystal 10.8 μΩ cm at 300 K, as the inverse of its mean conductivity. It is 13.1 in the plane of a and b, and 8.07 along c.", "Carriers, in r²SCAN: a plasma energy of 4.60 eV, 0.28 states per eV per atom at the Fermi level, and a root mean square speed of 0.69 × 10⁶ m/s. The plasma energy is a root mean square over directions. It is 4.14 in the plane of a and b, and 5.39 along c.", "Scattering: λ = 0.20, and λ_tr = 0.23 with each collision counted by how much it turns the current. Half of λ_tr comes from phonons under 23.1 meV. The lifetime, by Drude's formula, is 21.4 fs.", "In μΩ cm, the resistivity is 1207 λ_tr over the square of the plasma energy in eV, times 0.90 for how fully 300 K excites the phonons, and times 0.93 for the rest: the current favours the states that scatter least, and the bands change within kT of the Fermi level. With only the temperature and the phonons' excitation changed, as in Ziman's formula, it rises by 0.400% per K at 300 K, and falls to 1.1 μΩ cm at 77 K, where that formula errs high. Half of the resistivity at 77 K comes from phonons under 19.1 meV.", "The mean free path, weighted by the current, is 15.7 nm. A square wire 8 nm wide along c, the best of three directions at right angles, would have 22.6 μΩ cm, if its walls scatter every electron diffusely. Wires in other directions may differ: in our two tests on cubic metals, they gave up to 7% more in NiAl, and about twice as much in ReO₃.", "By Drude's formula, the resistivity is scaled from the plasma energy on the Fermi surface's mesh to the converged one. The mean free path isn't scaled, and its change with the mesh isn't given. With an eighth of the points on the mesh for the Fermi surface, the resistivity comes out within 1%, and the wire's differs by 2%. The density of states on the mesh for the Fermi surface is 15% above the converged one, so λ is probably about as much too high. The figure that is given for the states at the Fermi level is the converged one, and not the mesh's. These numbers are from the run at 12, 35 and 161 Å. At q = (0.5, 0, 0.5) in the reciprocal axes of the cell that is given, where a distortion would double the primitive cell, the phonons are merely interpolated, so an instability there could be missed."], "on_the_method": {"known_error": "In our tests it gave 0.35 to 1.6 times the measured resistivities of 37 compounds, and typically 0.85 times. Those runs had passed the checks that this one failed."}}, "run_times": {"this_property": ["r²SCAN single point, 2 runs (5 atoms): 6 s (128 k-points) and 10 s (1,125 k-points) on 4 vCPUs (AMD EPYC).", "r²SCAN relaxation (5 atoms, 512 k-points, 5 steps): 12 s on 4 vCPUs (AMD EPYC).", "r²SCAN DFPT electron–phonon coupling with its ground state, Boltzmann resistivity and Eliashberg equations (5 atoms, 432 k-points, 16-point q-mesh, 16,000-point fine k- and q-mesh): 34 min on 16 vCPUs (AMD EPYC).", "r²SCAN DFPT electron–phonon coupling with its ground state, Boltzmann resistivity and Eliashberg equations (5 atoms, 432 k-points, 16-point q-mesh, 43,904-point fine k- and q-mesh): 26 min on 60 vCPUs (Intel Xeon).", "Together these used 35 vCPU-hours."]}}